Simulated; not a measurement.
{"formula": "C28H34CuN4O6", "space_group": "P-1", "property": "orbital make-up of the electronic states", "method": {"name": "r²SCAN+rVV10, with Löwdin's projections of the states", "program": "our DFT code", "known_error": "In our tests on 61 crystals, our DFT code and VASP agreed within 0.05 eV on a centre and 1 point on a share nine times in ten, but another choice of orbitals often changes a share by 10 to 60% of itself, and typically moves a centre by 0.1 eV, or by 0.3 for an early metal's d and 0.7 for a metal's p."}, "notes": ["Our DFT code projects the states on free atoms' orbitals, made orthogonal by Löwdin's method, and our own script averages over energy, so counts and shares are approximate.", "A shell's centre is the mean energy of the middle 80% of its filled states, over all its element's atoms, and its marks are the means around their 10% and 90% points. Its count includes its share of the bonds, so a formally empty shell has one too.", "What a shell has below the lowest energy that is counted, as in the 2s bands of N, O and F, is left out, so its count can be short.", "Energies are from the valence-band top, and states are counted down to −12 eV. A shell may have gaps between its marks, so its centre is a mean and needn't be a level. Weight in a distant band can pull a mark far out, and the centre too.", "The shares of the highest filled and the lowest empty state are means over any states that are degenerate with them. Those within 0.3 eV can differ, since a flatter band nearby can outweigh that state.", "The rest of the states lies in shells that aren't named, such as most elements' outer s, or in no orbital, as between the atoms. Most metals' empty p shells aren't projected on, so their neighbours' counts and shares take in part of that weight.", "The remaining notes are on the crystal's structure and ground state.", "r²SCAN binds monovalent Cu in oxides too weakly against divalent Cu and the metal, by about 0.1 eV for each Cu atom in our test against measurement. So it makes Cu₂O unstable against CuO and Cu, though the real one is stable.", "Without a U, the gap in r²SCAN+rVV10 of a compound with moments on an open d shell can be several times too narrow.", "r²SCAN+rVV10 can choose the wrong magnetic order, or give one to a crystal that really has none."], "caution": "The crystal's structure or ground state is in some doubt; see the notes after the results.", "structure": {"cell": {"a": 7.521, "b": 9.254, "c": 11.025, "alpha": 75.28, "beta": 75.46, "gamma": 65.44}, "sites": [["N", "2i", 0.0318, 0.1685, 0.0618], ["N", "2i", 0.186, 0.2147, 0.0067], ["H", "2i", -0.0638, 0.4659, 0.7737], ["H", "2i", 0.2584, 0.2369, 0.3668], ["H", "2i", 0.2456, 0.1146, 0.5954], ["H", "2i", 0.1845, 0.4343, 0.7639], ["H", "2i", 0.3044, 0.4995, 0.0669], ["H", "2i", 0.2788, 0.1759, 0.9254], ["H", "2i", 0.2155, 0.8406, 0.6685], ["H", "2i", 0.3201, 0.8115, 0.8035], ["H", "2i", 0.3684, 0.5879, 0.3317], ["H", "2i", 0.3542, 0.4606, 0.5596], ["H", "2i", 0.4878, 0.3081, 0.0407], ["H", "2i", 0.3907, 0.8963, 0.3825], ["H", "2i", 0.361, 0.4387, 0.918], ["H", "2i", 0.3534, 0.6438, 0.7376], ["H", "2i", 0.2899, 0.0291, 0.2475], ["H", "2i", 0.4262, 0.7953, 0.185], ["H", "2i", 0.4756, -0.0085, 0.7275], ["Cu", "1a", 0, 0, 0], ["C", "2i", -0.0266, 0.6455, 0.8389], ["C", "2i", 0.1204, 0.2743, 0.4329], ["C", "2i", 0.1139, 0.2053, 0.5603], ["C", "2i", 0.0729, 0.8166, 0.2166], ["C", "2i", 0.063, 0.7459, 0.3542], ["C", "2i", 0.0668, 0.7475, 0.8432], ["C", "2i", 0.0479, 0.6053, 0.6119], ["C", "2i", 0.0392, 0.5283, 0.7501], ["C", "2i", 0.1882, 0.3267, 0.0634], ["C", "2i", 0.2318, 0.6264, 0.3986], ["C", "2i", 0.2238, 0.5564, 0.5259], ["C", "2i", 0.2491, 0.762, 0.7591], ["C", "2i", 0.3431, 0.3969, 0.0206], ["C", "2i", 0.4274, 0.9442, 0.2816], ["O", "2i", 0.0894, 0.0903, 0.8233], ["O", "2i", 0.2371, 0.7841, 0.1435], ["O", "2i", 0.4711, 0.1815, 0.7914]], "relaxed_in": "r²SCAN+rVV10", "starting_structure": "a measured one from the Crystallography Open Database"}, "values": {"filled_shells": {"N 2p": {"electrons_per_atom": 3.3, "centre_eV": -5.33, "lower_mark_eV": -9.5, "upper_mark_eV": -0.8}, "H 1s": {"electrons_per_atom": 0.6, "centre_eV": -5.35, "lower_mark_eV": -8.9, "upper_mark_eV": -2.6}, "Cu 3d": {"electrons_per_atom": 9.3, "centre_eV": -2.04, "lower_mark_eV": -4.3, "upper_mark_eV": -0.6}, "C 2p": {"electrons_per_atom": 2.8, "centre_eV": -4.94, "lower_mark_eV": -8.9, "upper_mark_eV": -1.3}, "O 2p": {"electrons_per_atom": 4.7, "centre_eV": -3.66, "lower_mark_eV": -7.5, "upper_mark_eV": -1.1}}, "shares_within_0.3_eV_of_the_valence_band_top_percent": {"Cu 3d": 37, "O 2p": 35, "N 2p": 13, "C 2p": 7, "H 1s": 1, "the rest": 8}, "shares_within_0.3_eV_of_the_conduction_band_bottom_percent": {"Cu 3d": 59, "O 2p": 19, "N 2p": 9, "C 2p": 3, "the rest": 9}, "shares_of_the_highest_filled_state_percent": {"O 2p": 34, "Cu 3d": 33, "N 2p": 15, "C 2p": 8, "H 1s": 1, "the rest": 9}, "shares_of_the_lowest_empty_state_percent": {"Cu 3d": 59, "O 2p": 19, "N 2p": 9, "C 2p": 3, "the rest": 9}, "other_spins_edge_below_the_valence_band_top_eV": 0.29, "other_spins_edge_above_the_conduction_band_bottom_eV": 1.36, "top_and_bottom_have_opposite_spins": true}, "ground_state": {"method": "r²SCAN+rVV10", "program": "our DFT code", "energy_above_hull_meV_per_atom": 166, "magnetic_order": "ferromagnetic", "kind_of_order_is_decided_in_this_method": false}, "notes_on_the_results": {"notes": ["The remaining notes are on the crystal's structure and ground state.", "The crystal's relaxation moved far from the starting structure.", "Its volume ends 6% smaller and its cell's a ends 6% shorter than in the measured structure from which it began. The calculation leaves out thermal and zero-point expansion.", "The magnetic order is undecided, since the lowest states are too close to rank with confidence. The spins lie 7.5 Å or more apart and hardly couple, so they would be paramagnetic at all but the lowest temperatures."]}, "run_times": {"this_property": ["Our DFT code, r²SCAN+rVV10 single point with density of states (73 atoms, 36 k-points, 378-point k-mesh for the density of states, spin-polarised): 6.5 min on 16 vCPUs (AMD EPYC)."]}}